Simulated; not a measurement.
{"formula": "La4Rh12B3As", "space_group": "Im-3m", "property": "optical response and colour of a metal", "method": {"name": "r²SCAN", "program": "dft", "known_error": "In our tests on 21 metals, its reflectance near 633 nm missed the measured one by 4 percentage points in the median, but by 19 to 28 in copper, TiN and AuAl₂, and in an earlier test by 38 in VN."}, "notes": ["The spectrum is that of independent particles, without local fields or spin–orbit coupling. The free electrons' damping isn't calculated, but taken as 0.1 eV. The transitions between bands are smeared by 0.1 eV, and their lifetimes, which would smooth peaks and dips, are left out.", "A reflectance is a flat surface's at normal incidence, and the colour is that of its mirror reflection in daylight. They and ε are means over polarisations. The film is free-standing and has that mean ε, and the sunlight is AM1.5G. The sphere is far smaller than the wavelength, and a value for a range is a mean over photon energy.", "r²SCAN misplaces the f levels of La, so the transitions from or to them are unreliable.", "The lowest plasmon is taken as the first energy at which ε₁ rises through zero with an ε₂ under 2, or under 5 if that zero is sharp. The strongest peak of energy loss can lie far higher. Over 8 eV ε₁ often grazes zero, so the plasmon can be many eV wide, and another zero could have counted. Its energy hasn't been tested against measurement."], "values": {"unscreened_plasma_energy_of_free_electrons_eV": 3.03, "lowest_plasmon_eV": 12.5, "interband_onset_eV": null, "reflectance_percent": {"450 nm": 47, "550 nm": 50, "633 nm": 54, "650 nm": 54}, "permittivity_at_633_nm": {"ε1": 5.1, "ε2": 25}, "interband_ε2": {"0.5 eV": 8.3, "0.75 eV": 11, "1 eV": 15, "1.25 eV": 22, "1.5 eV": 29, "2 eV": 24, "3 eV": 17, "5 eV": 13}, "colour_CIELAB": {"L*": 76, "a*": 2, "b*": 4, "C*": 4}, "sunlight_absorbed_by_an_opaque_piece_percent": 49, "daylight_through_a_10_nm_film_percent": 22, "absorption_of_a_small_sphere_in_water_um2_per_um3": {"400 to 700 nm": 12, "700 to 1350 nm": 3.2}, "mean_interband_ε2_from_800_to_2500_nm": 17}, "structure": {"cell": {"a": 8.69}, "sites": [["La", "8c", 0.25, 0.25, 0.25], ["Rh", "12d", 0.25, 0, 0.5], ["Rh", "12e", 0.269, 0, 0], ["B", "6b", 0, 0.5, 0.5], ["As", "2a", 0, 0, 0]], "relaxed_in": "r²SCAN", "starting_structure": "a calculated one from the Alexandria database"}, "ground_state": {"method": "r²SCAN", "program": "dft", "energy_above_hull_meV_per_atom": 51, "magnetic_order": "none"}, "notes_on_the_results": {"notes": ["The mean ε₁ first rises through zero at 0.58 eV, but with an ε₂ of 13 that is too damped to count as a plasmon. The lowest zero that is sharp, or has little loss, is the plasmon at 12.50 eV.", "Up to 8 eV, the mean ε₂ of the transitions between bands has a local peak of 31 at 1.6 eV. It is already over 1 at 0.3 eV, the lowest energy that is looked at, so no onset is given. A clear window, in which it stays under 1 just above the plasmon, is looked for only where the plasmon lies under 5 eV.", "The absorption of a small sphere of it in water has no strong, clear peak between 0.5 and 5 eV, but rises to 41 μm² per μm³ by 5 eV. The sphere's plasmon needs ε₁ near −3.5 and a small ε₂."]}, "run_times": {"this_property": ["r²SCAN single point with independent-particle optics (20 atoms, 6×6×6 k-mesh, 343 bands, k·p interpolation between the k-points): 7.0 min on 4 vCPUs (Intel Xeon)."]}}